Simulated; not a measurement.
{"material": "Cmc2₁ MoP₂(010) on Pnma MoGe₂(001)", "family": "joints between two conductors", "design": {"substrate": "MoGe2", "film": "MoP2", "fit": 1}, "method": "One abrupt interface between two stoichiometric slabs in vacuum, at 0 K, with the film strained to the substrate. Indices are on the axes of each space group's standard setting. Each crystal was relaxed beforehand in r²SCAN+rVV10 in VASP. The learned potential PET-MAD ranked its faces and endings, and with D3 chose the arrangement, and but for magnetic metals and some other magnets set the film's thinning and inner displacements and each slab's far face, which DFT holds as they are. r²SCAN+rVV10 in our DFT code (PAW, 480 eV, dipole correction) relaxed up to 6 Å on each side of the interface, and the same atoms of each slab alone, for up to three pairs of endings. The values are those of the pair with the highest work of separation less the cost of its two cuts, which is the potential's less what the bare slabs gain in DFT.", "check_against_measurements": {"summary": "The works were compared with published values for 30 pairs. The 6 pairs of solid elements, whose values rest on estimated surface energies, were 0.27 J/m² off (root mean square), but the 24 of a metal on a carbide, nitride or boride, mostly measured as liquid drops and then raised by 28% (the median by which the solid metals' calculated surface energies exceed their liquids' measured surface tensions), were 1.3 J/m² too high on average, and their differences hardly beat predicting none (1.15 against 1.26 J/m²). The work functions of 41 faces, nearly all of elements, were 0.31 eV off, and 0.11 eV too low on average. Works between other compounds, and the distance, are unchecked. About a fifth of the library was added after this comparison: most of its magnets, ordered alloys and semimetals, every crystal of over 24 atoms, and those with Pr, Nd or a noble gas.", "properties": {"work of separation": {"bar": "missed, with an error in a change of 1.18 J/m², against a bar of 0.45 and 1.44 for predicting no change", "least_change_taken_as_resolved": "1.45 J/m²"}, "contact potential": {"bar": "missed, with an error in a change of 0.41 eV, against a bar of 0.30 and 0.82 for predicting no change", "least_change_taken_as_resolved": "0.45 eV"}}}, "warnings": ["Nothing tests how far the two crystals would react in time, or whether this interface could be grown. Other faces, endings or oxygen contents can give very different values."], "caution": "Some of these results are doubtful; see the notes after them.", "substrate": {"formula": "MoGe2", "space_group": "Pnma", "lattice_lengths_A": [6.334, 3.451, 8.56], "face": "(001)", "cells_in_the_ending": 1, "outer_planes_before_relaxing": "Ge, Mo at 0.3 Å, Mo at 1.7 Å, Ge at 2.0 Å", "on_the_relaxed_bare_face": "each element's outermost atom lies at a depth of 0.0 Å for Ge and 0.3 Å for Mo", "bare_work_function_eV": 4.28}, "film": {"formula": "MoP2", "space_group": "Cmc2_1", "lattice_lengths_A": [3.156, 11.183, 4.99], "face": "(010)", "cells_in_the_ending": 1, "outer_planes_before_relaxing": "P, MoP at 1.3 Å", "on_the_relaxed_bare_face": "each element's outermost atom lies at a depth of 0.0 Å for P and 1.2 Å for Mo", "note": "The lattice lengths are the unstrained crystal's, and the bare levels the strained film's.", "bare_work_function_eV": 4.91}, "fit": "4 cells of MoP₂(010) on 3 of MoGe₂(001), with [100] along [100], in 65.6 Å² and 126 atoms; the film is strained by +3.7% and +0.4% in the plane and −0.7% along its normal", "values": {"work_of_separation_J_per_m2": 2.64, "shortest_distance_across_A": 2.21, "contact_potential_eV": 0.63}, "standard_errors": {}, "definitions": {"work_of_separation_J_per_m2": "The energy to part the interface into two relaxed slabs, with the film still strained.", "shortest_distance_across_A": "The shortest distance between an atom of the substrate and one of the film.", "contact_potential_eV": "The film's work function less the substrate's, on the bare faces that join."}, "search": ["the learned potential PET-MAD, with D3's dispersion, relaxed 32 placings of 2 pairs of endings, and has a work of separation of 2.85 J/m² for this one", "MoGe₂ ends, before relaxing and in one cell of its face, in Ge, Mo at 0.3 Å, Mo at 1.7 Å, Ge at 2.0 Å", "MoP₂ ends, before relaxing and in one cell of its face, in P, MoP at 1.3 Å"], "other_endings": ["in the same DFT with MoGe₂ ending in Ge, Ge at 0.7 Å, Ge at 1.5 Å, Mo at 1.8 Å, which ranks 1.02 J/m² behind: contact potential −0.41 eV and work of separation 1.51 J/m², with a bare work function of 5.32 eV for MoGe₂ and P–Ge nearest across (its joined cell's furthest atom, of Ge, moved 1.74 Å; less sure, for a rearranged joined cell)"], "bonding": "shortest distance across 2.21 Å (P–Ge, the film's atom first); contacts within 1.17 times their covalent radii and 0.7 Å of both atoms' shortest: P–Ge 3.0 per nm² at 2.21–2.35 Å, P–Mo 15.2 per nm² at 2.26–2.75 Å, Mo–Ge 3.0 per nm² at 2.64–2.83 Å, Mo–Mo 1.5 per nm² at 2.94 Å", "structure": {"cell_A": [[0.0, 6.334, 0.0], [-10.354, 0.0, 0.0], [0.0, 0.0, 43.2]], "symbols": "Ge Ge Ge Mo Mo Ge Ge Ge Ge Mo Mo Ge Ge Ge Ge Mo Mo Ge Ge Ge Ge Mo Mo Ge Ge Ge Ge Mo Mo Ge Ge Ge Ge Mo Mo Ge Ge Ge Ge Mo Mo Ge Ge Ge Ge Mo Mo Ge Ge Ge Ge Mo Mo Ge P Mo P P Mo P P Mo P P Mo P P Mo P P Mo P P Mo P P Mo P P Mo P P Mo P P Mo P P Mo P P Mo P P Mo P P Mo P P Mo P P Mo P P Mo P P Mo P P Mo P P Mo P P Mo P P Mo P P Mo P", "substrate_atoms": 54, "positions_from_the_learned_potential_A": [[-6.03, 5.47, 7.17], [-4.31, 0.85, 7.92], [-6.04, 2.87, 8.96], [-4.31, 4.8, 9.18], [-4.31, 1.59, 10.47], [-6.04, 5.93, 10.8], [-4.31, 4.04, 11.62], [-6.04, 2.31, 12.31], [-4.31, 0.4, 13.1], [-6.04, 4.75, 13.44], [-6.03, 1.58, 14.78], [-4.31, 3.57, 15.1], [-6.07, 5.47, 15.92], [-4.31, 0.82, 16.64], [-5.97, 2.79, 17.39], [-4.32, 4.72, 17.67], [-4.27, 1.55, 19.12], [-5.96, 5.98, 19.28], [-2.58, 5.47, 7.17], [-0.85, 0.85, 7.92], [-2.59, 2.87, 8.96], [-0.86, 4.8, 9.18], [-0.86, 1.59, 10.47], [-2.59, 5.93, 10.8], [-0.86, 4.04, 11.62], [-2.59, 2.31, 12.31], [-0.86, 0.4, 13.1], [-2.59, 4.75, 13.44], [-2.59, 1.56, 14.77], [-0.87, 3.56, 15.1], [-2.59, 5.47, 15.92], [-0.87, 0.84, 16.62], [-2.62, 2.71, 17.34], [-0.86, 4.71, 17.67], [-0.88, 1.74, 19.04], [-3.62, 3.89, 19.92], [-9.48, 5.47, 7.17], [-7.76, 0.85, 7.92], [-9.49, 2.87, 8.96], [-7.76, 4.8, 9.18], [-7.76, 1.59, 10.47], [-9.49, 5.93, 10.8], [-7.76, 4.04, 11.62], [-9.49, 2.31, 12.31], [-7.77, 0.4, 13.1], [-9.49, 4.75, 13.44], [-9.49, 1.58, 14.78], [-7.77, 3.56, 15.09], [-9.47, 5.48, 15.91], [-7.76, 0.88, 16.59], [-9.49, 2.8, 17.37], [-7.78, 4.79, 17.83], [-7.71, 1.79, 18.96], [-9.56, 6.16, 19.17], [-10.23, 0.87, 36.03], [-8.79, 5.63, 34.76], [-1.64, 0.88, 34.7], [-9.41, 0.88, 33.05], [-1.02, 5.63, 32.81], [-2.57, 0.88, 31.65], [-0.01, 5.62, 30.51], [-8.79, 0.89, 29.35], [-1.66, 5.65, 29.07], [-9.42, 2.49, 27.54], [-1.03, 0.89, 27.26], [-2.6, 5.62, 26.11], [-0.0, 0.86, 24.99], [-8.78, 5.6, 23.84], [-1.68, 0.88, 23.58], [-9.52, 0.9, 22.14], [-0.93, 2.45, 21.86], [-2.43, 0.78, 20.53], [-5.05, 0.87, 36.03], [-3.62, 5.63, 34.76], [-6.82, 0.88, 34.7], [-4.24, 0.88, 33.05], [-6.2, 5.63, 32.81], [-7.75, 0.88, 31.65], [-5.19, 5.62, 30.51], [-3.61, 0.89, 29.35], [-6.83, 5.65, 29.07], [-4.25, 2.49, 27.54], [-6.2, 0.89, 27.26], [-7.77, 5.62, 26.11], [-5.15, 0.9, 24.98], [-3.6, 5.66, 23.76], [-6.83, 0.9, 23.62], [-4.34, 0.94, 21.87], [-6.22, 2.44, 21.81], [-7.75, 0.76, 20.98], [-10.23, 4.04, 36.03], [-8.79, 2.47, 34.76], [-1.64, 4.04, 34.7], [-9.41, 4.05, 33.05], [-1.02, 2.46, 32.81], [-2.57, 4.05, 31.65], [-0.01, 2.46, 30.51], [-8.79, 4.06, 29.35], [-1.66, 2.49, 29.07], [-9.42, 5.65, 27.54], [-1.03, 4.06, 27.26], [-2.6, 2.45, 26.11], [-0.01, 4.06, 24.96], [-8.79, 2.49, 23.84], [-1.64, 4.11, 23.49], [-9.35, 4.02, 21.91], [-0.9, 5.68, 21.71], [-1.32, 4.02, 19.94], [-5.05, 4.04, 36.03], [-3.62, 2.47, 34.76], [-6.82, 4.04, 34.7], [-4.24, 4.05, 33.05], [-6.2, 2.46, 32.81], [-7.75, 4.05, 31.65], [-5.19, 2.46, 30.51], [-3.61, 4.06, 29.35], [-6.83, 2.49, 29.07], [-4.25, 5.65, 27.54], [-6.2, 4.06, 27.26], [-7.77, 2.45, 26.11], [-5.14, 4.04, 24.98], [-3.62, 2.47, 23.76], [-6.84, 3.99, 23.61], [-4.3, 4.07, 22.04], [-6.22, 5.6, 21.91], [-7.68, 3.95, 20.34]], "relaxed_positions_A": [[-6.03, 5.47, 7.17], [-4.31, 0.85, 7.92], [-6.04, 2.87, 8.96], [-4.31, 4.8, 9.18], [-4.31, 1.59, 10.47], [-6.04, 5.93, 10.8], [-4.31, 4.04, 11.62], [-6.04, 2.31, 12.31], [-4.31, 0.4, 13.1], [-6.04, 4.75, 13.44], [-6.03, 1.58, 14.79], [-4.31, 3.57, 15.11], [-6.05, 5.45, 15.94], [-4.32, 0.83, 16.62], [-5.94, 2.78, 17.38], [-4.22, 4.76, 17.75], [-4.26, 1.48, 19.13], [-6.03, 5.98, 19.26], [-2.58, 5.47, 7.17], [-0.85, 0.85, 7.92], [-2.59, 2.87, 8.96], [-0.86, 4.8, 9.18], [-0.86, 1.59, 10.47], [-2.59, 5.93, 10.8], [-0.86, 4.04, 11.62], [-2.59, 2.31, 12.31], [-0.86, 0.4, 13.1], [-2.59, 4.75, 13.44], [-2.59, 1.58, 14.78], [-0.87, 3.57, 15.1], [-2.6, 5.48, 15.88], [-0.85, 0.84, 16.57], [-2.61, 2.7, 17.3], [-0.91, 4.75, 17.67], [-0.91, 1.6, 19.05], [-3.53, 3.66, 20.0], [-9.48, 5.47, 7.17], [-7.76, 0.85, 7.92], [-9.49, 2.87, 8.96], [-7.76, 4.8, 9.18], [-7.76, 1.59, 10.47], [-9.49, 5.93, 10.8], [-7.76, 4.04, 11.62], [-9.49, 2.31, 12.31], [-7.77, 0.4, 13.1], [-9.49, 4.75, 13.44], [-9.49, 1.59, 14.78], [-7.76, 3.56, 15.1], [-9.46, 5.46, 15.91], [-7.75, 0.87, 16.59], [-9.51, 2.75, 17.36], [-7.78, 4.75, 17.82], [-7.69, 1.77, 18.95], [-9.54, 6.11, 19.25], [-10.21, 0.94, 35.97], [-8.77, 5.7, 34.7], [-1.62, 0.95, 34.64], [-9.39, 0.95, 32.99], [-1.0, 5.7, 32.75], [-2.55, 0.95, 31.59], [0.02, 5.69, 30.45], [-8.76, 0.96, 29.29], [-1.63, 5.72, 29.01], [-9.4, 2.56, 27.48], [-1.0, 0.96, 27.2], [-2.57, 5.69, 26.05], [-0.01, 0.93, 24.9], [-8.73, 5.69, 23.78], [-1.65, 0.89, 23.41], [-9.52, 0.98, 22.06], [-0.88, 2.58, 21.81], [-2.47, -0.2, 19.37], [-5.03, 0.94, 35.97], [-3.59, 5.7, 34.7], [-6.79, 0.95, 34.64], [-4.21, 0.95, 32.99], [-6.17, 5.7, 32.75], [-7.72, 0.95, 31.59], [-5.16, 5.69, 30.45], [-3.59, 0.96, 29.29], [-6.81, 5.72, 29.01], [-4.22, 2.56, 27.48], [-6.18, 0.96, 27.2], [-7.75, 5.69, 26.05], [-5.12, 0.98, 24.92], [-3.58, 5.73, 23.68], [-6.82, 0.97, 23.59], [-4.24, 1.03, 21.7], [-6.2, 2.46, 21.76], [-7.75, 0.78, 20.99], [-10.21, 4.11, 35.97], [-8.77, 2.54, 34.7], [-1.62, 4.12, 34.64], [-9.39, 4.12, 32.99], [-1.0, 2.53, 32.75], [-2.55, 4.12, 31.59], [0.02, 2.53, 30.45], [-8.76, 4.13, 29.29], [-1.63, 2.56, 29.01], [-9.4, 5.72, 27.48], [-1.0, 4.13, 27.2], [-2.57, 2.53, 26.05], [0.02, 4.15, 24.9], [-8.76, 2.55, 23.78], [-1.62, 4.22, 23.43], [-9.33, 4.13, 21.88], [-0.85, 5.74, 21.51], [-1.2, 3.9, 19.89], [-5.03, 4.11, 35.97], [-3.59, 2.54, 34.7], [-6.79, 4.12, 34.64], [-4.21, 4.12, 32.99], [-6.17, 2.53, 32.75], [-7.72, 4.12, 31.59], [-5.16, 2.53, 30.45], [-3.59, 4.13, 29.29], [-6.81, 2.56, 29.01], [-4.22, 5.72, 27.48], [-6.18, 4.13, 27.2], [-7.75, 2.53, 26.05], [-5.13, 4.11, 24.91], [-3.57, 2.53, 23.7], [-6.82, 4.05, 23.53], [-4.27, 4.12, 22.04], [-6.16, 5.68, 21.88], [-7.67, 3.96, 20.33]], "largest_force_eV_per_A": 0.055}, "notes_on_the_results": {"warnings": ["The joined cell has rearranged, moving an atom of Ge in MoGe₂ by 2.5 Å and an atom of P in MoP₂ by 1.6 Å, and another search could end elsewhere.", "The crystals have begun to react or mix, and the values include that. These atoms have lost at least half of their shortest bonds to their own crystal, and are bonded to the other: 1 Ge of MoGe₂ (from Mo to P)."]}, "run_times": ["structure search with the learned potential PET-MAD and D3 (126 atoms): 269 s on 16 vCPUs (AMD EPYC).", "r²SCAN+rVV10 relaxation of a slab in our DFT code, 5 runs (54 to 126 atoms): 123 to 844 s each on 16 vCPUs (AMD EPYC, Intel Xeon).", "r²SCAN+rVV10 single point of a slab in our DFT code, 2 runs (126 atoms): 199 to 234 s each on 60 vCPUs (Intel Xeon).", "r²SCAN+rVV10 single point of a slab in our DFT code, 3 runs (54 to 72 atoms): 63 to 100 s each on 16 vCPUs (AMD EPYC, Intel Xeon)."]}